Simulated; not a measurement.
{"formula": "PbS2", "space_group": "I4/mcm", "property": "Bader charges", "method": {"name": "r²SCAN, with Bader's analysis of the density", "program": "our DFT code", "known_error": "In our tests on over 100 crystals, our DFT code's and VASP's mean charges of an element differed by 0.01 e in the median, and by about 0.3 e at most, in perchlorates, where our DFT code's match a calculation with all the electrons."}, "notes": ["A Bader charge is not an oxidation state: in a salt it's usually smaller, and in an alloy it also counts how the atoms share the space.", "Our own script averages the atoms' charges, and gives any maximum of the density on a bond between two like atoms of a non-metal or metalloid to those atoms.", "The values leave out spin–orbit coupling.", "The remaining notes are on the crystal's structure and ground state.", "Without spin–orbit coupling, the gap in r²SCAN of a compound of Pb, Bi or Po can be far wider than the real one, as it is in PbTe and Bi₂Te₃.", "With spin–orbit coupling a gap in r²SCAN is usually too narrow, so it needn't be nearer the real one than the gap without."], "structure": {"cell": {"a": 6.153, "c": 7.552}, "sites": [["Pb", "4a", 0, 0, 0.25], ["S", "8h", 0.1194, 0.6194, 0]], "relaxed_in": "r²SCAN", "starting_structure": "a calculated one from the Materials Project"}, "values": {"mean_charges_e": {"Pb": 1.09, "S": -0.54}, "mean_basin_volumes_Å3": {"Pb": 23.6, "S": 23.9}}, "ground_state": {"method": "r²SCAN", "program": "our DFT code", "energy_above_hull_meV_per_atom": 45, "magnetic_order": "none"}, "run_times": {"this_property": ["Our DFT code, r²SCAN single point with Bader charges (6 atoms, 7×7×7 k-mesh): 5 s on 4 vCPUs (AMD EPYC)."]}}